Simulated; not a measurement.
{"formula": "NaTlCd2O4", "space_group": "I4/mmm", "property": "relaxed structure and formation energy", "method": {"name": "r²SCAN", "program": "our DFT code", "known_error": "On oxides and halides in our tests, it missed measured formation enthalpies by 0.07 eV per atom and volumes by 1% on average. Its competing phases and elements may have used any of our builds. Put on one zero, their energies agreed within 0.13 meV per atom in nine of ten, but about one magnetic run in fifty ended in another state."}, "notes": ["A learned potential took the relaxation's first steps, and DFT finished it. No distortion of lower symmetry was looked for, except any that an order of spins or orbitals brings, so the crystal may be unstable against one.", "The values with spin–orbit coupling rest on a further run, with no atom moved. All the others leave it out. In our tests on six compounds, our DFT code and VASP differed by 0.01 eV per atom on average in the coupling's effect on the formation energy.", "The hull is built from a list of measured and predicted phases of these elements, in the same method. Most of those were relaxed by a learned potential and then loosely by DFT, which in a few left the potential's cell as it was.", "Without spin–orbit coupling, which lowers free atoms of Tl, Pb, Bi and Po, the cohesive energy is too high.", "A label such as O1 counts that element's sites, in the structure's order.", "The formation energy is relative to bcc Na, hcp Tl, hcp Cd and O₂ molecules.", "Our list of phases has no other structure of this formula, so none was compared.", "The gap of an oxide of Zn, Cd, In or tetravalent Sn in r²SCAN is often half the real one."], "caution": "Some of these results are doubtful; see the notes after them.", "values": {"formation_energy_eV_per_atom": -1.217, "energy_above_hull_meV_per_atom": 17, "cohesive_energy_eV_per_atom": 3.3, "band_gap_eV": 0.14, "gap_is_direct": false, "least_direct_gap_eV": 1.19, "density_g_per_cm3": 8.21, "volume_Å3_per_atom": 13.05, "magnetic_order": "none", "formation_energy_with_spin_orbit_eV_per_atom": -1.203, "band_gap_with_spin_orbit_eV": 0.14, "least_direct_gap_with_spin_orbit_eV": 1.19, "dimensions_of_bonding": 3, "is_polar": false, "nearest_neighbours_Å": {"Tl–O": 2.21, "Cd–O": 2.33, "Na–O": 2.37}, "neighbours": {"Na": "6 O (4 at 2.37 and 2 at 2.46 Å) [NaO₆ octahedron]", "Tl": "6 O (2 at 2.21 and 4 at 2.37 Å) [TlO₆ octahedron]", "Cd": "6 O (2 at 2.33 and 4 at 2.37 Å) [CdO₆ octahedron, angles 87 to 93°]", "O1": "2 Cd at 2.33 Å, 2 Na at 2.37 Å and 2 Tl at 2.37 Å", "O2": "1 Tl at 2.21 Å, 4 Cd at 2.37 Å and 1 Na at 2.46 Å"}, "shortest_distances_of_other_pairs_Å": {"Na–Cd": 3.32, "Tl–Cd": 3.32, "Na–Tl": 3.35, "Cd–Cd": 3.35}, "lowest_mixture_of_other_formulas": [{"formula": "CdO", "space_group": "Fm-3m", "share_of_atoms": 0.5, "formation_energy_eV_per_atom": -1.257, "structure_is_from": "the Materials Project"}, {"formula": "NaTlO2", "space_group": "R-3m", "share_of_atoms": 0.5, "formation_energy_eV_per_atom": -1.212, "structure_is_from": "the Materials Project"}], "energy_above_that_mixture_meV_per_atom": 17}, "structure": {"cell": {"a": 4.733, "c": 9.324}, "sites": [["Na", "2a", 0, 0, 0], ["Tl", "2b", 0, 0, 0.5], ["Cd", "4d", 0, 0.5, 0.25], ["O", "4c", 0, 0.5, 0], ["O", "4e", 0, 0, 0.2635]], "relaxed_in": "r²SCAN", "before_relaxation": {"source": "a calculated one from the Alexandria database", "space_group": "I4/mmm", "cell": {"a": 4.815, "c": 9.462}, "sites": [["Na", "2a", 0, 0, 0], ["Tl", "2b", 0, 0, 0.5], ["Cd", "4d", 0, 0.5, 0.25], ["O", "4c", 0, 0.5, 0], ["O", "4e", 0, 0, 0.2643]]}}, "notes_on_the_results": {"notes": ["With a gap as narrow as this crystal's, r²SCAN can put the wrong valley lowest, as it does in Ge.", "Through its 6 O, Na shares edges with 4 Tl and 8 Cd, and corners with 4 Na (Na–O–Na 180°) and 2 Tl. Through its 6 O, Tl shares edges with 4 Na and 8 Cd, and corners with 2 Na and 4 Tl (Tl–O–Tl 180°). Through its 6 O, Cd shares edges with 4 Na, 4 Tl and 4 Cd, and corners with 6 Cd (Cd–O–Cd 174 to 180°).", "No moments survive from a start with parallel spins.", "The band gap is indirect, from the zone-boundary point k = (0.5, 0.5, 0) to Γ. The least direct gap lies at Γ. Here k is in the reciprocal axes of the conventional cell."]}, "run_times": {"relaxation_and_ground_state": ["The learned potential PET-MAD, first guess at the structure, which DFT may not use (8 atoms): 13 s on 4 vCPUs (Intel Xeon).", "Our DFT code, r²SCAN single point, 6 runs (8 atoms): from 5 s (128 k-points, light settings) to 9 s (400 k-points) on 4 vCPUs (Intel Xeon), summing to 43 s.", "Our DFT code, r²SCAN relaxation (8 atoms, 200 k-points, 3 steps): 7 s on 4 vCPUs (Intel Xeon).", "Our DFT code, r²SCAN single point with band energies, 2 runs (8 atoms, 200 k-points): 6 s (bands at 7 k-points) and 13 s (bands at 105 k-points) on 4 vCPUs (Intel Xeon).", "Our DFT code, r²SCAN+SOC single point with band energies (8 atoms, 128 k-points, bands at 9 k-points): 11 s on 4 vCPUs (Intel Xeon).", "Together these used 6.2 vCPU-minutes."]}}